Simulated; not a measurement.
{"material": "HfN on SiGe(001)", "family": "metallic compounds on silicon and germanium", "design": {"semiconductor": "SiGe", "face": "(001)", "contact": "HfN"}, "name": "HfN on SiGe(001)", "semiconductor": "SiGe", "semiconductor_face": "(001)", "contact": "HfN", "contact_structure": "rock salt", "contact_space_group": "Fm-3m", "spin": "none, so any magnetic order is left out", "terminating_element": null, "segregated_element": null, "method": "Periodic cells of alternating semiconductor and contact, each with two interfaces and its own orientation of the contact, which takes the strain. The learned potential PET-MAD chose each cell's endings and arrangement. Our DFT code then relaxed all but the semiconductor's middle in r²SCAN (PAW, 480 eV). A barrier joins r²SCAN's Fermi level to the bulk's HSE06 band edges through the electrostatic potential in that middle, with spin–orbit coupling in the valence edge. It and the interface energy are means of the cell's two interfaces. The interface energy is against the bulk semiconductor and the strained contact, whose strain energy is the learned potential's, at the chemical potentials given, which are in the middle of any range that is left free, and against the pure element for any added atoms. That with no reservoir has each cell at the potentials that favour it least, of those that the two crystals allow. A relaxation has settled once its forces are under 0.12 eV/Å and the next step promises under 0.03 eV, or once they are under 0.35 eV/Å and two steps have gained under 0.03 eV.", "check_against_measurements": {"summary": "This method failed its comparison with measurements on such contacts. Against published barriers of 12 compound contacts on Si and Ge, half of them sputtered nitrides and most with one reading, it was 0.30 eV off (root mean square). The difference between two contacts was 0.36 eV off, which is worse than the 0.26 eV of predicting none, and had the right sign in only 7 of 18 pairs that differ by 0.2 eV or more. Three of the nitrides, including the worst miss, had an amorphous layer at the interface, which the calculation lacks, but it fails without them too. SiGe and interface energies are unchecked. So these values are this method's, and aren't known to be a real contact's.", "properties": {}}, "notes": ["every interface is clean and at 0 K; the search lets the outer 3 to 4 Å of each crystal mix, which for a reactive metal can take up most or all of the contact, as that may be only 11 Å thick", "the search is short and can miss the lowest arrangement, and the barriers have no image lowering or band bending", "the k-mesh is shifted to leave out the zone's centre, so states at a band's very edge aren't sampled; a negative barrier means that the Fermi level lies in the band, and its size is rough", "VASP supplied the band edges' small steps from the k-mesh to the true extrema, and the spin–orbit shift", "SiGe is an ordered crystal, which stands for the alloy with equal parts"], "caution": "Some of these results are doubtful; see the notes after them.", "electron_barrier_eV": 0.82, "hole_barrier_eV": 0.21, "hse06_band_gap_eV": 1.03, "interface_energy_J_per_m2": 1.18, "interface_energy_with_no_reservoir_J_per_m2": 2.45, "values_are": "means over the cells", "cells_without_a_result": 0, "barrier_standard_error_eV": 0.14, "barrier_standard_error_is": "from these cells' scatter", "chemical_potentials_against_the_elements_eV": {"Si": 0.01, "Ge": 0.01, "Hf": -1.88, "N": -1.88}, "cells": [{"contact_face": "(111)", "contact_strains_percent": [4.0, 0.0], "area_angstrom2": 46.1, "formula": "Ge24Hf25N30Si28", "electron_barrier_eV": 0.54, "hole_barrier_eV": 0.49, "interface_energy_J_per_m2": 1.21, "rough_electron_barriers_at_the_semiconductors_upper_and_lower_faces_from_the_field_in_its_middle_eV": [0.44, 0.65], "k_mesh": [6, 4, 1], "largest_force_eV_per_angstrom": 0.108, "relaxation_settled": true, "thickest_mixed_layer_angstrom": 0.0, "contact_atoms": 55, "contact_atoms_over_3.6_angstrom_from_the_semiconductors": 35, "structure_from_the_learned_potential": {"lattice_angstrom": [[3.921, 3.921, 0.0], [-7.841, 3.921, 0.0], [-2.966, 0.177, 38.073]], "species": ["N", "N", "N", "N", "N", "Hf", "Hf", "Hf", "Hf", "Hf", "N", "N", "N", "N", "N", "Si", "Si", "Si", "Ge", "Ge", "Ge", "Si", "Si", "Si", "Ge", "Ge", "Ge", "Si", "Si", "Si", "Ge", "Ge", "Ge", "Si", "Si", "Si", "Ge", "Ge", "Ge", "Si", "Si", "Si", "Ge", "Ge", "Ge", "Si", "Si", "Si", "Ge", "Ge", "Ge", "Si", "Si", "Si", "Ge", "Ge", "Ge", "Si", "Si", "Si", "Ge", "Ge", "Ge", "Si", "Si", "Si", "Si", "N", "N", "N", "N", "N", "Hf", "Hf", "Hf", "Hf", "Hf", "N", "N", "N", "N", "N", "Hf", "Hf", "Hf", "Hf", "Hf", "N", "N", "N", "N", "N", "Hf", "Hf", "Hf", "Hf", "Hf", "N", "N", "N", "N", "N", "Hf", "Hf", "Hf", "Hf", "Hf"], "cartesian_positions_angstrom": [[0.66, 0.663, -15.804], [-4.01, 5.312, -15.753], [1.383, 3.822, -15.737], [-1.723, 3.0, -15.664], [-0.887, 6.132, -15.663], [-4.627, 7.123, -14.568], [-2.223, 4.936, -14.337], [0.176, 2.426, -14.357], [-5.363, 4.092, -14.321], [-2.904, 1.661, -14.252], [-5.893, 5.864, -13.499], [-0.402, 4.254, -13.314], [-3.523, 3.544, -13.302], [-1.054, 0.972, -13.264], [-2.885, 6.878, -13.277], [0.043, 0.036, -12.058], [-0.727, 4.007, -11.601], [-3.204, 3.858, -11.594], [-3.966, 5.929, -10.525], [0.05, 1.952, -10.493], [-0.002, 5.888, -10.293], [-5.869, 5.886, -9.068], [-2.031, 5.973, -9.029], [-1.899, 1.873, -9.022], [-1.96, 3.924, -7.693], [-5.891, 3.964, -7.612], [1.973, 3.88, -7.606], [-3.904, 3.921, -6.259], [0.002, 0.002, -6.223], [-0.018, 3.922, -6.259], [-3.921, 5.881, -4.852], [0.0, 1.96, -4.852], [-3.921, 1.96, -4.852], [-1.96, 1.96, -3.465], [-1.96, 5.881, -3.465], [1.96, 1.96, -3.465], [-1.96, 3.921, -2.079], [-5.881, 3.921, -2.079], [1.96, 3.921, -2.079], [0.0, 0.0, -0.693], [0.0, 3.921, -0.693], [-3.921, 3.921, -0.693], [0.0, 1.96, 0.693], [-3.921, 1.96, 0.693], [-3.921, 5.881, 0.693], [-1.96, 5.881, 2.079], [1.96, 1.96, 2.079], [-1.96, 1.96, 2.079], [-5.881, 3.921, 3.465], [1.96, 3.921, 3.465], [-1.96, 3.921, 3.465], [0.0, 3.921, 4.852], [-3.921, 3.921, 4.852], [0.0, 0.0, 4.852], [-3.924, 1.97, 6.288], [-3.914, 5.87, 6.289], [0.001, 1.959, 6.154], [-1.877, 1.959, 7.587], [1.877, 1.955, 7.586], [-1.958, 5.878, 7.762], [1.959, 3.916, 8.934], [-6.079, 4.014, 9.073], [-1.768, 3.819, 9.072], [-4.096, 7.398, 10.413], [0.161, 4.32, 10.416], [-3.336, 2.879, 10.639], [-4.525, 4.96, 10.651], [-0.375, 0.256, 12.047], [0.341, 3.599, 12.05], [-2.731, 2.74, 12.276], [-5.149, 5.075, 12.28], [-1.993, 5.867, 12.378], [-0.912, 2.151, 13.135], [2.144, 2.99, 13.233], [-6.445, 3.703, 13.263], [-0.222, 5.336, 13.284], [-3.271, 4.564, 13.314], [0.857, 1.689, 14.547], [1.704, 4.816, 14.549], [-1.448, 3.979, 14.602], [-3.86, 6.378, 14.624], [-4.607, 3.235, 14.65], [-5.157, 5.066, 15.934], [-2.007, 5.842, 15.963], [0.36, 3.495, 15.9], [-0.434, 0.367, 15.902], [-2.77, 2.693, 15.925], [-3.335, 4.512, 17.177], [-0.181, 5.305, 17.173], [2.178, 2.969, 17.166], [-6.465, 3.732, 17.181], [-0.951, 2.185, 17.159], [0.853, 1.638, 18.461], [-3.857, 6.34, 18.482], [-1.505, 3.991, 18.469], [1.638, 4.781, 18.463], [-4.644, 3.203, 18.483], [-5.181, 5.014, 19.776], [-2.05, 5.796, 19.781], [0.333, 3.469, 19.75], [-0.45, 0.319, 19.76], [-2.826, 2.683, 19.769], [-1.004, 2.134, 20.969], [2.149, 2.924, 20.998], [-3.373, 4.492, 21.055], [-0.233, 5.286, 21.002], [-6.486, 3.69, 21.057]]}, "structure_relaxed_in_r2scan": {"lattice_angstrom": [[3.921, 3.921, 0.0], [-7.841, 3.921, 0.0], [-2.949, 0.202, 38.012]], "species": ["N", "N", "N", "N", "N", "Hf", "Hf", "Hf", "Hf", "Hf", "N", "N", "N", "N", "N", "Si", "Si", "Si", "Ge", "Ge", "Ge", "Si", "Si", "Si", "Ge", "Ge", "Ge", "Si", "Si", "Si", "Ge", "Ge", "Ge", "Si", "Si", "Si", "Ge", "Ge", "Ge", "Si", "Si", "Si", "Ge", "Ge", "Ge", "Si", "Si", "Si", "Ge", "Ge", "Ge", "Si", "Si", "Si", "Ge", "Ge", "Ge", "Si", "Si", "Si", "Ge", "Ge", "Ge", "Si", "Si", "Si", "Si", "N", "N", "N", "N", "N", "Hf", "Hf", "Hf", "Hf", "Hf", "N", "N", "N", "N", "N", "Hf", "Hf", "Hf", "Hf", "Hf", "N", "N", "N", "N", "N", "Hf", "Hf", "Hf", "Hf", "Hf", "N", "N", "N", "N", "N", "Hf", "Hf", "Hf", "Hf", "Hf"], "cartesian_positions_angstrom": [[0.651, 0.657, -15.764], [-4.008, 5.298, -15.712], [1.38, 3.816, -15.691], [-1.705, 2.978, -15.626], [-0.906, 6.14, -15.632], [-4.626, 7.101, -14.558], [-2.215, 4.891, -14.358], [0.188, 2.416, -14.304], [-5.361, 4.073, -14.278], [-2.91, 1.645, -14.23], [-5.885, 5.855, -13.464], [-0.401, 4.25, -13.284], [-3.524, 3.534, -13.274], [-1.067, 0.958, -13.232], [-2.901, 6.885, -13.24], [0.027, 0.034, -12.04], [-0.738, 4.012, -11.562], [-3.202, 3.857, -11.557], [-3.97, 5.932, -10.511], [0.052, 1.951, -10.487], [0.002, 5.886, -10.271], [-5.872, 5.887, -9.038], [-2.027, 5.977, -9.009], [-1.899, 1.867, -9.003], [-1.959, 3.923, -7.691], [-5.897, 3.959, -7.597], [1.981, 3.885, -7.591], [-3.907, 3.919, -6.255], [0.003, 0.002, -6.212], [-0.012, 3.923, -6.254], [-3.921, 5.881, -4.852], [0.0, 1.96, -4.852], [-3.921, 1.96, -4.852], [-1.96, 1.96, -3.465], [-1.96, 5.881, -3.465], [1.96, 1.96, -3.465], [-1.96, 3.921, -2.079], [-5.881, 3.921, -2.079], [1.96, 3.921, -2.079], [0.0, 0.0, -0.693], [0.0, 3.921, -0.693], [-3.921, 3.921, -0.693], [0.0, 1.96, 0.693], [-3.921, 1.96, 0.693], [-3.921, 5.881, 0.693], [-1.96, 5.881, 2.079], [1.96, 1.96, 2.079], [-1.96, 1.96, 2.079], [-5.881, 3.921, 3.465], [1.96, 3.921, 3.465], [-1.96, 3.921, 3.465], [0.0, 3.921, 4.852], [-3.921, 3.921, 4.852], [0.0, 0.0, 4.852], [-3.926, 1.967, 6.288], [-3.919, 5.871, 6.292], [0.002, 1.958, 6.145], [-1.87, 1.96, 7.571], [1.865, 1.954, 7.581], [-1.96, 5.87, 7.759], [1.956, 3.923, 8.938], [-6.083, 3.999, 9.077], [-1.77, 3.814, 9.073], [-4.099, 7.391, 10.412], [0.152, 4.327, 10.422], [-3.339, 2.898, 10.64], [-4.529, 4.953, 10.647], [-0.38, 0.252, 12.043], [0.324, 3.593, 12.047], [-2.716, 2.706, 12.267], [-5.177, 5.103, 12.273], [-1.98, 5.874, 12.359], [-0.916, 2.163, 13.164], [2.145, 2.997, 13.272], [-6.444, 3.707, 13.236], [-0.223, 5.331, 13.285], [-3.286, 4.559, 13.222], [0.858, 1.666, 14.536], [1.68, 4.824, 14.54], [-1.465, 3.989, 14.58], [-3.846, 6.376, 14.594], [-4.59, 3.259, 14.618], [-5.157, 5.085, 15.895], [-2.006, 5.855, 15.928], [0.38, 3.51, 15.878], [-0.435, 0.375, 15.874], [-2.751, 2.685, 15.884], [-3.33, 4.516, 17.165], [-0.191, 5.328, 17.172], [2.192, 2.971, 17.179], [-6.452, 3.736, 17.169], [-0.953, 2.193, 17.165], [0.856, 1.632, 18.429], [-3.838, 6.359, 18.461], [-1.491, 4.002, 18.45], [1.631, 4.777, 18.437], [-4.628, 3.227, 18.458], [-5.166, 5.028, 19.737], [-2.037, 5.827, 19.736], [0.342, 3.479, 19.721], [-0.45, 0.335, 19.718], [-2.809, 2.682, 19.724], [-0.988, 2.146, 20.97], [2.166, 2.937, 20.979], [-3.352, 4.496, 21.045], [-0.23, 5.313, 20.992], [-6.485, 3.706, 21.054]]}}, {"contact_face": "(111)", "contact_strains_percent": [0.0, -3.7], "area_angstrom2": 76.9, "formula": "Ge45Hf45N54Si50", "electron_barrier_eV": 0.91, "hole_barrier_eV": 0.13, "interface_energy_J_per_m2": 1.32, "k_mesh": [6, 2, 1], "largest_force_eV_per_angstrom": 0.089, "relaxation_settled": true, "thickest_mixed_layer_angstrom": 0.0, "contact_atoms": 99, "contact_atoms_over_3.6_angstrom_from_the_semiconductors": 63, "structure_from_the_learned_potential": {"lattice_angstrom": [[3.921, 3.921, 0.0], [-11.762, 7.841, 0.0], [-0.104, -2.286, 41.078]], "species": ["N", "N", "N", "N", "N", "N", "N", "N", "N", "Hf", "Hf", "Hf", "Hf", "Hf", "Hf", "Hf", "Hf", "Hf", "N", "N", "N", "N", "N", "N", "N", "N", "N", "Si", "Si", "Si", "Si", "Si", "Ge", "Ge", "Ge", "Ge", "Ge", "Si", "Si", "Si", "Si", "Si", "Ge", "Ge", "Ge", "Ge", "Ge", "Si", "Si", "Si", "Si", "Si", "Ge", "Ge", "Ge", "Ge", "Ge", "Si", "Si", "Si", "Si", "Si", "Ge", "Ge", "Ge", "Ge", "Ge", "Si", "Si", "Si", "Si", "Si", "Ge", "Ge", "Ge", "Ge", "Ge", "Si", "Si", "Si", "Si", "Si", "Ge", "Ge", "Ge", "Ge", "Ge", "Si", "Si", "Si", "Si", "Si", "Ge", "Ge", "Ge", "Ge", "Ge", "Si", "Si", "Si", "Si", "Si", "Ge", "Ge", "Ge", "Ge", "Ge", "Si", "Si", "Si", "Si", "Si", "Ge", "Ge", "Ge", "Ge", "Ge", "Si", "Si", "Si", "Si", "Si", "N", "N", "N", "N", "N", "N", "N", "N", "N", "Hf", "Hf", "Hf", "Hf", "Hf", "Hf", "Hf", "Hf", "Hf", "N", "N", "N", "N", "N", "N", "N", "N", "N", "Hf", "Hf", "Hf", "Hf", "Hf", "Hf", "Hf", "Hf", "Hf", "N", "N", "N", "N", "N", "N", "N", "N", "N", "Hf", "Hf", "Hf", "Hf", "Hf", "Hf", "Hf", "Hf", "Hf", "N", "N", "N", "N", "N", "N", "N", "N", "N", "Hf", "Hf", "Hf", "Hf", "Hf", "Hf", "Hf", "Hf", "Hf"], "cartesian_positions_angstrom": [[0.196, 4.991, -15.866], [-7.2, 8.492, -15.877], [-2.854, 4.148, -15.849], [-8.064, 5.395, -15.866], [-10.314, 7.631, -15.842], [-1.997, 7.213, -15.821], [-0.63, 1.953, -15.81], [2.358, 2.779, -15.812], [-5.035, 6.313, -15.808], [-8.58, 7.114, -14.619], [1.946, 4.601, -14.486], [-6.344, 5.083, -14.43], [-0.255, 6.696, -14.422], [-7.645, 10.177, -14.421], [-3.263, 5.872, -14.394], [-5.472, 8.067, -14.394], [-1.154, 3.674, -14.366], [1.111, 1.486, -14.338], [-5.892, 9.813, -13.514], [-2.414, 2.373, -13.485], [-1.545, 5.453, -13.462], [-4.59, 4.554, -13.332], [0.661, 3.303, -13.325], [-0.234, 0.184, -13.312], [-3.684, 7.673, -13.31], [-6.85, 6.911, -13.296], [-8.865, 8.782, -13.274], [-7.816, 7.866, -12.072], [-4.769, 4.078, -11.648], [0.845, 3.785, -11.643], [3.295, 3.959, -11.607], [-3.294, 7.83, -11.604], [0.002, 5.889, -10.592], [-7.911, 5.955, -10.501], [-7.769, 9.761, -10.48], [-3.958, 5.912, -10.315], [0.036, 1.95, -10.312], [-1.917, 5.802, -9.062], [-2.004, 2.046, -9.058], [-5.872, 9.807, -9.043], [-5.965, 5.985, -9.024], [-9.723, 9.704, -9.019], [-1.965, 7.846, -7.706], [1.967, 3.922, -7.703], [-5.89, 7.884, -7.596], [-9.79, 7.804, -7.593], [-1.961, 3.924, -7.586], [-0.021, 0.003, -6.256], [-3.898, 7.841, -6.257], [-7.84, 7.842, -6.216], [0.029, 3.915, -6.253], [-3.951, 3.929, -6.253], [0.0, 1.96, -4.852], [-7.841, 5.881, -4.852], [-7.841, 9.802, -4.852], [0.0, 5.881, -4.852], [-3.921, 5.881, -4.852], [-5.881, 9.802, -3.465], [-1.96, 5.881, -3.465], [-5.881, 5.881, -3.465], [1.96, 1.96, -3.465], [-1.96, 1.96, -3.465], [-9.802, 7.841, -2.079], [-5.881, 3.921, -2.079], [-5.881, 7.841, -2.079], [1.96, 3.921, -2.079], [-1.96, 3.921, -2.079], [-3.921, 7.841, -0.693], [0.0, 3.921, -0.693], [-3.921, 3.921, -0.693], [-7.841, 7.841, -0.693], [0.0, 0.0, -0.693], [-7.841, 5.881, 0.693], [0.0, 5.881, 0.693], [-3.921, 5.881, 0.693], [-7.841, 9.802, 0.693], [0.0, 1.96, 0.693], [-1.96, 5.881, 2.079], [1.96, 1.96, 2.079], [-1.96, 1.96, 2.079], [-5.881, 5.881, 2.079], [-5.881, 9.802, 2.079], [-5.881, 3.921, 3.465], [1.96, 3.921, 3.465], [-1.96, 3.921, 3.465], [-5.881, 7.841, 3.465], [-9.802, 7.841, 3.465], [0.0, 3.921, 4.852], [-7.841, 7.841, 4.852], [0.0, 0.0, 4.852], [-3.921, 3.921, 4.852], [-3.921, 7.841, 4.852], [-0.0, 5.88, 6.255], [-7.857, 9.81, 6.235], [0.003, 1.956, 6.246], [-3.923, 5.884, 6.246], [-7.825, 5.87, 6.236], [-5.882, 9.796, 7.588], [-1.951, 1.927, 7.646], [-1.971, 5.91, 7.647], [1.956, 1.979, 7.651], [-5.877, 5.854, 7.652], [-1.961, 3.917, 8.976], [-9.759, 7.82, 8.976], [-5.924, 7.851, 8.98], [1.965, 3.911, 9.098], [-5.884, 3.92, 9.102], [-7.734, 11.676, 10.408], [-4.028, 7.923, 10.411], [-7.844, 7.829, 10.43], [-0.082, 3.96, 10.446], [-3.837, 3.871, 10.453], [0.019, 1.918, 11.699], [-3.946, 5.914, 11.702], [-7.79, 9.725, 11.871], [-7.91, 5.944, 11.887], [-0.004, 5.871, 11.98], [-5.865, 5.25, 12.992], [1.927, 2.58, 12.993], [2.101, 5.03, 13.029], [-2.113, 6.726, 13.036], [-5.896, 9.777, 13.462], [-6.819, 10.821, 14.664], [-4.948, 8.808, 14.684], [-5.709, 5.643, 14.698], [1.779, 2.191, 14.7], [-1.341, 1.296, 14.712], [-2.59, 6.547, 14.721], [-3.49, 3.502, 14.851], [-0.412, 4.371, 14.873], [-7.853, 7.844, 14.904], [0.477, 0.846, 15.73], [-1.711, 3.111, 15.755], [-6.106, 7.43, 15.782], [-3.909, 5.221, 15.783], [-8.216, 9.6, 15.809], [-3.12, 8.302, 15.819], [-0.812, 6.131, 15.812], [1.282, 3.931, 15.874], [-9.076, 6.612, 16.012], [-4.347, 6.994, 17.194], [3.104, 3.518, 17.198], [0.011, 2.586, 17.196], [-5.248, 3.954, 17.21], [-9.59, 8.349, 17.232], [-7.351, 6.101, 17.254], [-2.183, 4.809, 17.237], [-6.53, 9.155, 17.265], [0.894, 5.679, 17.254], [-7.823, 7.871, 18.608], [-4.773, 8.736, 18.602], [1.77, 2.212, 18.578], [-6.949, 10.928, 18.602], [-0.424, 4.369, 18.588], [-1.274, 1.332, 18.573], [-2.6, 6.567, 18.575], [-3.477, 3.509, 18.582], [-5.638, 5.698, 18.579], [-6.06, 7.452, 19.901], [-3.0, 8.324, 19.886], [-8.241, 9.635, 19.901], [-9.114, 6.574, 19.909], [1.344, 3.974, 19.886], [0.478, 0.928, 19.889], [-0.838, 6.132, 19.879], [-1.716, 3.086, 19.88], [-3.875, 5.266, 19.889], [-9.54, 8.34, 21.24], [-6.49, 9.208, 21.238], [0.048, 2.679, 21.234], [3.096, 3.552, 21.237], [-2.122, 4.847, 21.233], [0.921, 5.722, 21.236], [-4.298, 7.026, 21.228], [-5.173, 3.972, 21.233], [-7.354, 6.156, 21.234], [-7.783, 7.91, 22.571], [-4.719, 8.785, 22.558], [1.8, 2.258, 22.576], [-6.916, 10.959, 22.579], [-0.361, 4.437, 22.588], [-1.234, 1.395, 22.585], [-2.547, 6.599, 22.574], [-3.416, 3.553, 22.577], [-5.592, 5.736, 22.56], [0.518, 0.95, 23.896], [-8.203, 9.665, 23.892], [-1.66, 3.154, 23.888], [1.402, 4.021, 23.881], [-3.845, 5.315, 23.887], [-0.796, 6.197, 23.894], [-6.019, 7.494, 23.862], [-2.962, 8.368, 23.865], [-9.077, 6.619, 23.872]]}, "structure_relaxed_in_r2scan": {"lattice_angstrom": [[3.921, 3.921, 0.0], [-11.762, 7.841, 0.0], [-0.115, -2.297, 41.007]], "species": ["N", "N", "N", "N", "N", "N", "N", "N", "N", "Hf", "Hf", "Hf", "Hf", "Hf", "Hf", "Hf", "Hf", "Hf", "N", "N", "N", "N", "N", "N", "N", "N", "N", "Si", "Si", "Si", "Si", "Si", "Ge", "Ge", "Ge", "Ge", "Ge", "Si", "Si", "Si", "Si", "Si", "Ge", "Ge", "Ge", "Ge", "Ge", "Si", "Si", "Si", "Si", "Si", "Ge", "Ge", "Ge", "Ge", "Ge", "Si", "Si", "Si", "Si", "Si", "Ge", "Ge", "Ge", "Ge", "Ge", "Si", "Si", "Si", "Si", "Si", "Ge", "Ge", "Ge", "Ge", "Ge", "Si", "Si", "Si", "Si", "Si", "Ge", "Ge", "Ge", "Ge", "Ge", "Si", "Si", "Si", "Si", "Si", "Ge", "Ge", "Ge", "Ge", "Ge", "Si", "Si", "Si", "Si", "Si", "Ge", "Ge", "Ge", "Ge", "Ge", "Si", "Si", "Si", "Si", "Si", "Ge", "Ge", "Ge", "Ge", "Ge", "Si", "Si", "Si", "Si", "Si", "N", "N", "N", "N", "N", "N", "N", "N", "N", "Hf", "Hf", "Hf", "Hf", "Hf", "Hf", "Hf", "Hf", "Hf", "N", "N", "N", "N", "N", "N", "N", "N", "N", "Hf", "Hf", "Hf", "Hf", "Hf", "Hf", "Hf", "Hf", "Hf", "N", "N", "N", "N", "N", "N", "N", "N", "N", "Hf", "Hf", "Hf", "Hf", "Hf", "Hf", "Hf", "Hf", "Hf", "N", "N", "N", "N", "N", "N", "N", "N", "N", "Hf", "Hf", "Hf", "Hf", "Hf", "Hf", "Hf", "Hf", "Hf"], "cartesian_positions_angstrom": [[0.194, 4.984, -15.83], [-7.206, 8.486, -15.849], [-2.864, 4.135, -15.818], [-8.069, 5.391, -15.829], [-10.317, 7.627, -15.808], [-1.99, 7.195, -15.797], [-0.64, 1.946, -15.785], [2.366, 2.782, -15.786], [-5.033, 6.306, -15.779], [-8.583, 7.101, -14.606], [1.945, 4.594, -14.474], [-6.352, 5.063, -14.441], [-0.254, 6.693, -14.393], [-7.636, 10.171, -14.397], [-3.272, 5.864, -14.366], [-5.476, 8.062, -14.379], [-1.154, 3.675, -14.343], [1.107, 1.476, -14.317], [-5.892, 9.803, -13.483], [-2.408, 2.364, -13.474], [-1.551, 5.447, -13.446], [-4.6, 4.552, -13.322], [0.667, 3.294, -13.317], [-0.235, 0.184, -13.304], [-3.685, 7.668, -13.3], [-6.862, 6.908, -13.28], [-8.872, 8.773, -13.258], [-7.821, 7.864, -12.061], [-4.78, 4.081, -11.617], [0.848, 3.797, -11.621], [3.289, 3.97, -11.582], [-3.3, 7.827, -11.578], [-0.001, 5.893, -10.596], [-7.91, 5.957, -10.494], [-7.769, 9.768, -10.478], [-3.958, 5.906, -10.304], [0.031, 1.964, -10.307], [-1.915, 5.8, -9.049], [-2.009, 2.052, -9.046], [-5.874, 9.807, -9.022], [-5.96, 5.994, -9.008], [-9.731, 9.697, -9.009], [-1.968, 7.847, -7.709], [1.969, 3.922, -7.708], [-5.895, 7.882, -7.584], [-9.786, 7.807, -7.584], [-1.961, 3.925, -7.575], [-0.018, 0.003, -6.254], [-3.902, 7.84, -6.255], [-7.841, 7.843, -6.208], [0.03, 3.912, -6.252], [-3.951, 3.931, -6.252], [0.0, 1.96, -4.852], [-7.841, 5.881, -4.852], [-7.841, 9.802, -4.852], [0.0, 5.881, -4.852], [-3.921, 5.881, -4.852], [-5.881, 9.802, -3.465], [-1.96, 5.881, -3.465], [-5.881, 5.881, -3.465], [1.96, 1.96, -3.465], [-1.96, 1.96, -3.465], [-9.802, 7.841, -2.079], [-5.881, 3.921, -2.079], [-5.881, 7.841, -2.079], [1.96, 3.921, -2.079], [-1.96, 3.921, -2.079], [-3.921, 7.841, -0.693], [0.0, 3.921, -0.693], [-3.921, 3.921, -0.693], [-7.841, 7.841, -0.693], [0.0, 0.0, -0.693], [-7.841, 5.881, 0.693], [0.0, 5.881, 0.693], [-3.921, 5.881, 0.693], [-7.841, 9.802, 0.693], [0.0, 1.96, 0.693], [-1.96, 5.881, 2.079], [1.96, 1.96, 2.079], [-1.96, 1.96, 2.079], [-5.881, 5.881, 2.079], [-5.881, 9.802, 2.079], [-5.881, 3.921, 3.465], [1.96, 3.921, 3.465], [-1.96, 3.921, 3.465], [-5.881, 7.841, 3.465], [-9.802, 7.841, 3.465], [0.0, 3.921, 4.852], [-7.841, 7.841, 4.852], [0.0, 0.0, 4.852], [-3.921, 3.921, 4.852], [-3.921, 7.841, 4.852], [-0.001, 5.88, 6.259], [-7.859, 9.813, 6.236], [0.001, 1.955, 6.248], [-3.924, 5.886, 6.248], [-7.826, 5.868, 6.236], [-5.883, 9.799, 7.585], [-1.95, 1.928, 7.651], [-1.974, 5.91, 7.651], [1.954, 1.976, 7.654], [-5.877, 5.862, 7.654], [-1.962, 3.919, 8.975], [-9.767, 7.817, 8.976], [-5.92, 7.86, 8.977], [1.96, 3.909, 9.108], [-5.883, 3.928, 9.109], [-7.734, 11.684, 10.408], [-4.032, 7.921, 10.406], [-7.844, 7.832, 10.417], [-0.089, 3.966, 10.449], [-3.835, 3.873, 10.453], [0.001, 1.923, 11.709], [-3.941, 5.919, 11.706], [-7.802, 9.724, 11.88], [-7.913, 5.949, 11.895], [-0.008, 5.879, 12.0], [-5.861, 5.26, 12.981], [1.916, 2.586, 12.987], [2.089, 5.028, 13.026], [-2.115, 6.74, 13.022], [-5.899, 9.78, 13.468], [-6.809, 10.829, 14.664], [-4.941, 8.819, 14.688], [-5.703, 5.645, 14.706], [1.779, 2.192, 14.71], [-1.333, 1.291, 14.723], [-2.588, 6.561, 14.729], [-3.482, 3.511, 14.855], [-0.401, 4.368, 14.88], [-7.84, 7.851, 14.892], [0.485, 0.855, 15.731], [-1.709, 3.113, 15.754], [-6.103, 7.434, 15.788], [-3.899, 5.231, 15.774], [-8.208, 9.599, 15.805], [-3.107, 8.314, 15.837], [-0.807, 6.133, 15.798], [1.288, 3.931, 15.88], [-9.064, 6.626, 16.017], [-4.338, 6.992, 17.187], [3.103, 3.515, 17.198], [0.018, 2.598, 17.194], [-5.231, 3.952, 17.207], [-9.586, 8.354, 17.219], [-7.346, 6.109, 17.239], [-2.173, 4.824, 17.225], [-6.524, 9.167, 17.257], [0.901, 5.688, 17.239], [-7.816, 7.874, 18.572], [-4.763, 8.742, 18.575], [1.792, 2.214, 18.553], [-6.94, 10.93, 18.575], [-0.415, 4.374, 18.572], [-1.258, 1.348, 18.547], [-2.581, 6.575, 18.558], [-3.469, 3.508, 18.567], [-5.631, 5.718, 18.542], [-6.058, 7.45, 19.91], [-3.005, 8.324, 19.881], [-8.235, 9.635, 19.898], [-9.109, 6.58, 19.907], [1.348, 3.963, 19.878], [0.471, 0.921, 19.876], [-0.835, 6.127, 19.874], [-1.718, 3.079, 19.876], [-3.884, 5.268, 19.867], [-9.549, 8.35, 21.216], [-6.491, 9.215, 21.206], [0.04, 2.668, 21.218], [3.091, 3.553, 21.226], [-2.118, 4.847, 21.198], [0.919, 5.715, 21.209], [-4.291, 7.006, 21.209], [-5.166, 3.963, 21.193], [-7.356, 6.14, 21.216], [-7.785, 7.897, 22.523], [-4.732, 8.775, 22.512], [1.799, 2.244, 22.549], [-6.916, 10.949, 22.542], [-0.367, 4.433, 22.546], [-1.244, 1.396, 22.547], [-2.549, 6.593, 22.541], [-3.42, 3.554, 22.543], [-5.602, 5.723, 22.513], [0.496, 0.927, 23.869], [-8.21, 9.638, 23.866], [-1.665, 3.139, 23.86], [1.396, 4.008, 23.839], [-3.872, 5.295, 23.876], [-0.812, 6.174, 23.864], [-6.019, 7.477, 23.846], [-2.974, 8.354, 23.84], [-9.092, 6.606, 23.849]]}}, {"contact_face": "(100)", "contact_strains_percent": [-3.1, -3.1], "area_angstrom2": 76.9, "formula": "Ge50Hf46N48Si45", "electron_barrier_eV": 1.01, "hole_barrier_eV": 0.02, "interface_energy_J_per_m2": 1.02, "k_mesh": [4, 4, 1], "largest_force_eV_per_angstrom": 0.065, "relaxation_settled": true, "thickest_mixed_layer_angstrom": 0.0, "contact_atoms": 94, "contact_atoms_over_3.6_angstrom_from_the_semiconductors": 66, "structure_from_the_learned_potential": {"lattice_angstrom": [[3.921, 7.841, 0.0], [-7.841, 3.921, 0.0], [-1.185, -3.562, 41.989]], "species": ["N", "N", "N", "N", "Hf", "Hf", "N", "Hf", "N", "N", "N", "Hf", "Hf", "Hf", "Hf", "Hf", "N", "N", "N", "N", "N", "N", "N", "N", "Hf", "Hf", "Hf", "Hf", "Hf", "Hf", "Hf", "Ge", "Ge", "Ge", "Ge", "Ge", "Si", "Si", "Si", "Si", "Si", "Ge", "Ge", "Ge", "Ge", "Ge", "Si", "Si", "Si", "Si", "Si", "Ge", "Ge", "Ge", "Ge", "Ge", "Si", "Si", "Si", "Si", "Si", "Ge", "Ge", "Ge", "Ge", "Ge", "Si", "Si", "Si", "Si", "Si", "Ge", "Ge", "Ge", "Ge", "Ge", "Si", "Si", "Si", "Si", "Si", "Ge", "Ge", "Ge", "Ge", "Ge", "Si", "Si", "Si", "Si", "Si", "Ge", "Ge", "Ge", "Ge", "Ge", "Si", "Si", "Si", "Si", "Si", "Ge", "Ge", "Ge", "Ge", "Ge", "Si", "Si", "Si", "Si", "Si", "Ge", "Ge", "Ge", "Ge", "Ge", "Si", "Si", "Si", "Si", "Si", "Ge", "Ge", "Ge", "Ge", "Ge", "Hf", "Hf", "Hf", "Hf", "Hf", "Hf", "Hf", "N", "N", "N", "N", "N", "N", "N", "N", "Hf", "Hf", "Hf", "Hf", "Hf", "N", "N", "N", "Hf", "Hf", "N", "Hf", "N", "N", "N", "N", "N", "N", "N", "N", "N", "N", "N", "N", "Hf", "Hf", "Hf", "Hf", "Hf", "Hf", "Hf", "Hf", "N", "N", "N", "N", "N", "N", "N", "N", "Hf", "Hf", "Hf", "Hf", "Hf", "Hf", "Hf", "Hf"], "cartesian_positions_angstrom": [[-4.0, 11.483, -18.381], [-0.086, 9.529, -18.361], [-2.049, 5.596, -18.223], [-1.077, 2.676, -18.238], [1.874, 8.569, -18.256], [-1.048, 7.578, -18.215], [-5.976, 7.562, -18.148], [-4.009, 6.571, -18.205], [0.915, 6.592, -18.132], [-5.012, 4.612, -18.137], [-3.014, 8.537, -18.121], [-0.101, 4.621, -18.183], [-4.968, 9.536, -18.18], [-3.037, 3.619, -18.194], [-2.046, 10.494, -18.188], [-6.988, 5.595, -18.175], [2.073, 8.504, -16.188], [-1.052, 7.458, -16.09], [-3.018, 3.721, -16.061], [-2.218, 10.551, -16.031], [-4.014, 6.556, -15.982], [0.793, 1.701, -15.991], [-0.096, 4.626, -15.959], [-4.946, 9.546, -15.954], [0.921, 6.771, -15.838], [-4.981, 4.489, -15.832], [-2.875, 8.56, -15.808], [-5.996, 7.569, -15.773], [-2.031, 5.608, -15.566], [-1.304, 2.606, -15.527], [-4.013, 11.525, -15.273], [1.97, 8.162, -13.34], [-2.085, 7.379, -13.209], [-5.828, 4.644, -13.136], [-5.891, 7.282, -13.062], [-1.909, 4.358, -13.087], [-0.019, 7.848, -11.962], [-0.003, 0.056, -11.908], [-3.915, 4.027, -11.79], [-3.946, 7.693, -11.736], [0.027, 3.938, -11.748], [-3.895, 9.798, -10.528], [-0.042, 9.81, -10.522], [0.087, 5.939, -10.437], [-0.075, 1.957, -10.395], [-3.91, 5.851, -10.252], [-1.968, 9.808, -9.081], [2.022, 5.91, -9.05], [-2.031, 1.952, -9.043], [-1.888, 5.891, -9.003], [-5.934, 5.872, -8.992], [1.961, 3.939, -7.643], [-1.949, 7.863, -7.642], [-1.952, 3.913, -7.637], [1.957, 7.848, -7.632], [-5.897, 3.902, -7.632], [-0.0, 7.844, -6.24], [-3.922, 3.922, -6.25], [-3.917, 7.844, -6.251], [-0.007, -0.001, -6.238], [0.004, 3.921, -6.243], [-3.921, 1.96, -4.852], [-3.921, 5.881, -4.852], [-3.921, 9.802, -4.852], [0.0, 1.96, -4.852], [0.0, 5.881, -4.852], [1.96, 5.881, -3.465], [-1.96, 1.96, -3.465], [-1.96, 5.881, -3.465], [-1.96, 9.802, -3.465], [-5.881, 5.881, -3.465], [1.96, 7.841, -2.079], [-1.96, 3.921, -2.079], [-1.96, 7.841, -2.079], [-5.881, 3.921, -2.079], [1.96, 3.921, -2.079], [-3.921, 7.841, -0.693], [0.0, 0.0, -0.693], [0.0, 3.921, -0.693], [0.0, 7.841, -0.693], [-3.921, 3.921, -0.693], [-3.921, 9.802, 0.693], [0.0, 1.96, 0.693], [0.0, 5.881, 0.693], [-3.921, 1.96, 0.693], [-3.921, 5.881, 0.693], [-1.96, 5.881, 2.079], [-1.96, 9.802, 2.079], [-5.881, 5.881, 2.079], [1.96, 5.881, 2.079], [-1.96, 1.96, 2.079], [-1.96, 7.841, 3.465], [-5.881, 3.921, 3.465], [1.96, 3.921, 3.465], [1.96, 7.841, 3.465], [-1.96, 3.921, 3.465], [0.0, 3.921, 4.852], [0.0, 7.841, 4.852], [-3.921, 3.921, 4.852], [-3.921, 7.841, 4.852], [0.0, 0.0, 4.852], [-0.024, 5.89, 6.243], [-3.919, 1.96, 6.241], [-3.905, 5.872, 6.248], [-3.905, 9.801, 6.248], [-0.009, 1.954, 6.245], [1.948, 5.928, 7.597], [-5.876, 5.807, 7.614], [-1.973, 2.032, 7.648], [-1.939, 9.735, 7.658], [-1.964, 5.883, 7.69], [1.924, 3.907, 8.863], [1.95, 7.914, 8.993], [-5.831, 3.827, 9.044], [-1.962, 3.958, 9.131], [-1.976, 7.811, 9.135], [-3.914, 11.727, 10.352], [-4.078, 7.858, 10.354], [0.095, 3.914, 10.397], [0.049, 7.842, 10.505], [-3.923, 3.922, 10.57], [0.421, 1.904, 11.692], [-4.501, 9.809, 11.675], [0.708, 5.829, 11.739], [-4.407, 5.987, 11.817], [-3.611, 1.932, 11.952], [-0.258, 7.93, 13.905], [-1.34, 1.302, 14.126], [-6.176, 5.942, 14.178], [-4.21, 9.91, 14.391], [-3.226, 6.784, 14.42], [-5.007, 2.997, 14.449], [0.544, 4.973, 14.438], [-2.238, 8.862, 14.565], [-7.152, 4.01, 14.577], [1.683, 7.042, 14.588], [-5.226, 7.924, 14.58], [-1.237, 6.123, 14.624], [-0.216, 3.004, 14.68], [-4.329, 4.969, 14.717], [-3.268, 1.857, 14.793], [1.657, 6.98, 16.779], [-1.291, 5.956, 16.791], [-2.246, 8.882, 16.794], [-0.318, 3.026, 16.811], [-7.158, 4.012, 16.801], [-3.246, 6.926, 16.73], [-5.188, 3.001, 16.754], [0.672, 5.004, 16.728], [-5.21, 7.92, 16.809], [-4.206, 4.959, 16.841], [-4.217, 9.891, 16.751], [-3.21, 2.044, 16.866], [-1.259, 1.071, 16.857], [-6.184, 5.961, 16.86], [-2.252, 3.998, 16.969], [-0.297, 7.916, 16.953], [-4.216, 4.979, 19.147], [-3.233, 2.04, 19.155], [-0.292, 3.024, 19.131], [-7.153, 4.003, 19.12], [-2.251, 8.902, 19.11], [-1.274, 5.964, 19.079], [1.668, 6.949, 19.085], [-5.198, 7.921, 19.077], [-4.214, 9.885, 19.146], [-3.237, 6.943, 19.155], [-0.296, 7.923, 19.21], [0.686, 4.988, 19.143], [-6.178, 5.96, 19.202], [-5.199, 3.018, 19.2], [-2.254, 4.002, 19.23], [-1.269, 1.063, 19.225], [-5.195, 3.018, 21.484], [-0.294, 7.923, 21.502], [-1.273, 1.061, 21.518], [-4.216, 9.882, 21.471], [-3.234, 6.942, 21.468], [-2.249, 4.003, 21.504], [0.691, 4.983, 21.427], [-6.17, 5.966, 21.504], [-5.19, 7.924, 21.359], [-4.216, 4.98, 21.44], [-1.275, 5.966, 21.372], [-0.289, 3.019, 21.428], [-7.156, 4.001, 21.44], [-2.261, 8.902, 21.418], [-3.235, 2.04, 21.432], [1.668, 6.945, 21.386]]}, "structure_relaxed_in_r2scan": {"lattice_angstrom": [[3.921, 7.841, 0.0], [-7.841, 3.921, 0.0], [-1.158, -3.642, 42.067]], "species": ["N", "N", "N", "N", "Hf", "Hf", "N", "Hf", "N", "N", "N", "Hf", "Hf", "Hf", "Hf", "Hf", "N", "N", "N", "N", "N", "N", "N", "N", "Hf", "Hf", "Hf", "Hf", "Hf", "Hf", "Hf", "Ge", "Ge", "Ge", "Ge", "Ge", "Si", "Si", "Si", "Si", "Si", "Ge", "Ge", "Ge", "Ge", "Ge", "Si", "Si", "Si", "Si", "Si", "Ge", "Ge", "Ge", "Ge", "Ge", "Si", "Si", "Si", "Si", "Si", "Ge", "Ge", "Ge", "Ge", "Ge", "Si", "Si", "Si", "Si", "Si", "Ge", "Ge", "Ge", "Ge", "Ge", "Si", "Si", "Si", "Si", "Si", "Ge", "Ge", "Ge", "Ge", "Ge", "Si", "Si", "Si", "Si", "Si", "Ge", "Ge", "Ge", "Ge", "Ge", "Si", "Si", "Si", "Si", "Si", "Ge", "Ge", "Ge", "Ge", "Ge", "Si", "Si", "Si", "Si", "Si", "Ge", "Ge", "Ge", "Ge", "Ge", "Si", "Si", "Si", "Si", "Si", "Ge", "Ge", "Ge", "Ge", "Ge", "Hf", "Hf", "Hf", "Hf", "Hf", "Hf", "Hf", "N", "N", "N", "N", "N", "N", "N", "N", "Hf", "Hf", "Hf", "Hf", "Hf", "N", "N", "N", "Hf", "Hf", "N", "Hf", "N", "N", "N", "N", "N", "N", "N", "N", "N", "N", "N", "N", "Hf", "Hf", "Hf", "Hf", "Hf", "Hf", "Hf", "Hf", "N", "N", "N", "N", "N", "N", "N", "N", "Hf", "Hf", "Hf", "Hf", "Hf", "Hf", "Hf", "Hf"], "cartesian_positions_angstrom": [[-3.98, 11.556, -18.372], [-0.067, 9.599, -18.32], [-2.03, 5.676, -18.291], [-1.055, 2.754, -18.131], [1.898, 8.644, -18.2], [-1.026, 7.646, -18.185], [-5.948, 7.633, -18.056], [-3.989, 6.645, -18.144], [0.935, 6.668, -18.116], [-4.992, 4.696, -18.112], [-2.994, 8.607, -18.111], [-0.066, 4.699, -18.167], [-4.953, 9.6, -18.177], [-3.025, 3.707, -18.19], [-2.029, 10.57, -18.162], [-6.957, 5.68, -18.153], [2.14, 8.543, -16.158], [-1.055, 7.482, -16.08], [-2.983, 3.865, -16.049], [-2.238, 10.642, -15.999], [-3.977, 6.637, -15.94], [0.846, 1.772, -15.964], [-0.074, 4.713, -15.922], [-4.939, 9.608, -15.913], [0.952, 6.818, -15.862], [-4.992, 4.551, -15.846], [-2.856, 8.628, -15.834], [-5.964, 7.649, -15.737], [-2.019, 5.688, -15.383], [-1.26, 2.707, -15.671], [-4.004, 11.606, -15.179], [1.941, 8.136, -13.264], [-2.085, 7.439, -13.17], [-5.848, 4.666, -13.122], [-5.9, 7.251, -13.033], [-1.884, 4.172, -13.065], [-0.043, 7.85, -11.901], [-0.013, 0.047, -11.858], [-3.928, 3.988, -11.794], [-3.949, 7.715, -11.722], [0.035, 3.892, -11.7], [-3.902, 9.796, -10.482], [-0.054, 9.805, -10.467], [0.063, 5.919, -10.413], [-0.057, 1.935, -10.337], [-3.898, 5.838, -10.269], [-1.978, 9.798, -9.04], [2.006, 5.9, -9.03], [-2.028, 1.944, -9.013], [-1.9, 5.875, -8.988], [-5.906, 5.849, -8.973], [1.964, 3.926, -7.638], [-1.952, 7.848, -7.628], [-1.952, 3.907, -7.62], [1.951, 7.837, -7.618], [-5.897, 3.893, -7.608], [-0.003, 7.839, -6.233], [-3.922, 3.92, -6.24], [-3.919, 7.84, -6.245], [-0.011, -0.001, -6.23], [0.008, 3.917, -6.239], [-3.921, 1.96, -4.852], [-3.921, 5.881, -4.852], [-3.921, 9.802, -4.852], [0.0, 1.96, -4.852], [0.0, 5.881, -4.852], [1.96, 5.881, -3.465], [-1.96, 1.96, -3.465], [-1.96, 5.881, -3.465], [-1.96, 9.802, -3.465], [-5.881, 5.881, -3.465], [1.96, 7.841, -2.079], [-1.96, 3.921, -2.079], [-1.96, 7.841, -2.079], [-5.881, 3.921, -2.079], [1.96, 3.921, -2.079], [-3.921, 7.841, -0.693], [0.0, 0.0, -0.693], [0.0, 3.921, -0.693], [0.0, 7.841, -0.693], [-3.921, 3.921, -0.693], [-3.921, 9.802, 0.693], [0.0, 1.96, 0.693], [0.0, 5.881, 0.693], [-3.921, 1.96, 0.693], [-3.921, 5.881, 0.693], [-1.96, 5.881, 2.079], [-1.96, 9.802, 2.079], [-5.881, 5.881, 2.079], [1.96, 5.881, 2.079], [-1.96, 1.96, 2.079], [-1.96, 7.841, 3.465], [-5.881, 3.921, 3.465], [1.96, 3.921, 3.465], [1.96, 7.841, 3.465], [-1.96, 3.921, 3.465], [0.0, 3.921, 4.852], [0.0, 7.841, 4.852], [-3.921, 3.921, 4.852], [-3.921, 7.841, 4.852], [0.0, 0.0, 4.852], [-0.032, 5.889, 6.228], [-3.928, 1.964, 6.234], [-3.918, 5.874, 6.242], [-3.918, 9.801, 6.245], [-0.016, 1.956, 6.237], [1.928, 5.906, 7.585], [-5.889, 5.821, 7.606], [-1.982, 2.027, 7.628], [-1.948, 9.756, 7.644], [-1.971, 5.897, 7.659], [1.911, 3.901, 8.884], [1.928, 7.897, 8.949], [-5.848, 3.854, 9.032], [-1.969, 3.972, 9.084], [-1.979, 7.824, 9.098], [-3.959, 11.724, 10.316], [-4.059, 7.871, 10.345], [0.058, 3.931, 10.406], [0.037, 7.857, 10.466], [-3.921, 3.958, 10.526], [0.238, 1.888, 11.675], [-4.53, 9.823, 11.656], [0.72, 5.856, 11.734], [-4.344, 6.004, 11.789], [-3.633, 1.968, 11.888], [-0.197, 7.937, 13.815], [-1.259, 1.27, 14.255], [-6.11, 5.945, 14.004], [-4.15, 9.894, 14.363], [-3.172, 6.774, 14.452], [-4.974, 2.978, 14.493], [0.608, 5.0, 14.45], [-2.186, 8.861, 14.527], [-7.091, 4.006, 14.546], [1.737, 7.005, 14.571], [-5.166, 7.906, 14.561], [-1.159, 6.156, 14.622], [-0.094, 2.988, 14.659], [-4.317, 4.984, 14.698], [-3.25, 1.795, 14.783], [1.725, 6.963, 16.764], [-1.228, 5.958, 16.787], [-2.2, 8.882, 16.775], [-0.258, 3.03, 16.775], [-7.099, 4.004, 16.789], [-3.193, 6.924, 16.73], [-5.137, 2.995, 16.726], [0.732, 4.993, 16.717], [-5.158, 7.916, 16.785], [-4.15, 4.945, 16.805], [-4.159, 9.881, 16.668], [-3.159, 2.03, 16.849], [-1.198, 1.064, 16.758], [-6.127, 5.957, 16.904], [-2.192, 3.997, 16.931], [-0.245, 7.908, 16.982], [-4.17, 4.981, 19.256], [-3.184, 2.028, 19.23], [-0.242, 3.014, 19.249], [-7.105, 4.003, 19.248], [-2.195, 8.888, 19.248], [-1.223, 5.954, 19.188], [1.705, 6.943, 19.245], [-5.15, 7.904, 19.186], [-4.161, 9.879, 19.052], [-3.19, 6.946, 19.086], [-0.247, 7.915, 19.199], [0.749, 4.982, 19.07], [-6.129, 5.947, 19.169], [-5.161, 3.011, 19.084], [-2.206, 3.995, 19.191], [-1.212, 1.042, 19.125], [-5.14, 3.015, 21.447], [-0.243, 7.918, 21.488], [-1.239, 1.062, 21.445], [-4.169, 9.871, 21.43], [-3.188, 6.941, 21.437], [-2.202, 3.995, 21.488], [0.741, 4.975, 21.424], [-6.117, 5.973, 21.473], [-5.138, 7.925, 21.485], [-4.174, 4.972, 21.592], [-1.228, 5.958, 21.493], [-0.237, 3.0, 21.598], [-7.11, 3.998, 21.621], [-2.213, 8.91, 21.602], [-3.185, 2.035, 21.509], [1.728, 6.946, 21.569]]}}], "notes_on_the_results": {"notes": ["at hole barriers under 0.13 eV the Fermi level is inside r²SCAN's own valence band, whose holes may hold the barrier up", "the search could add or remove atoms at the chemical potentials given, as if from a reservoir, and the interface energy includes what that gained; had the two crystals been their only source, with pure elements left over, the same cells would give 2.45 J/m², or less if those elements reacted in turn"]}, "run_times": ["structure search with the learned potential PET-MAD, 4 runs (107 to 203 atoms): 398 to 887 s each on 16 vCPUs (AMD EPYC, Intel Xeon).", "r²SCAN relaxation in our DFT code, 3 runs (107 to 194 atoms): 162 to 694 s each on 16 vCPUs (AMD EPYC).", "r²SCAN single point in our DFT code (107 atoms): 1,113 s on 16 vCPUs (Intel Xeon).", "r²SCAN single point in our DFT code (194 atoms): 257 s on 16 vCPUs (AMD EPYC).", "r²SCAN single point in our DFT code (189 atoms): 319 s on 60 vCPUs (AMD EPYC)."]}